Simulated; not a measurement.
{"formula": "Y2Ru2CP2", "space_group": "C2/m", "property": "orbital make-up of the electronic states", "method": {"name": "r²SCAN, with Löwdin's projections of the states", "program": "our DFT code", "known_error": "In our tests on 61 crystals, our DFT code and VASP agreed within 0.05 eV on a centre and 1 point on a share nine times in ten, but another choice of orbitals often changes a share by 10 to 60% of itself, and typically moves a centre by 0.1 eV, or by 0.3 for an early metal's d and 0.7 for a metal's p."}, "notes": ["Our DFT code projects the states on free atoms' orbitals, made orthogonal by Löwdin's method, and our own script averages over energy, so counts and shares are approximate.", "A shell's centre is the mean energy of the middle 80% of its filled states, over all its element's atoms, and its marks are the means around their 10% and 90% points. Its count includes its share of the bonds, so a formally empty shell has one too.", "Energies are from the Fermi level, and states are counted down to −12 eV, or −17 for Y 4d, C 2p and P 3p. A shell may have gaps between its marks, so its centre is a mean and needn't be a level. Weight in a distant band can pull a mark far out, and the centre too.", "Densities of states are of both spins, and are converged to about 5%, except beside narrow peaks and in dips. Those at the Fermi level are averaged over about 0.1 eV, so beside a steep edge they take in its tail.", "The rest of the states lies in shells that aren't named, such as most elements' outer s, or in no orbital, as between the atoms. Most metals' empty p shells aren't projected on, so their neighbours' counts and shares take in part of that weight.", "The d shell of Y is wide enough to take in part of the neighbours' states, so its weight in the filled states and at the Fermi level can be too high."], "structure": {"cell": {"a": 10.949, "b": 3.905, "c": 6.654, "beta": 125.9}, "sites": [["Y", "4i", 0.434, 0, 0.6899], ["Ru", "4i", 0.1969, 0, 0.0858], ["C", "2a", 0, 0, 0], ["P", "4i", 0.1758, 0, 0.7068]], "relaxed_in": "r²SCAN", "starting_structure": "a calculated one from the Alexandria database"}, "values": {"filled_shells": {"Y 4d": {"electrons_per_atom": 2.1, "centre_eV": null, "lower_mark_eV": null, "upper_mark_eV": -0.5}, "Ru 4d": {"electrons_per_atom": 7.2, "centre_eV": -3.76, "lower_mark_eV": -6.5, "upper_mark_eV": -1.2}, "C 2p": {"electrons_per_atom": 3.1, "centre_eV": -4.81, "lower_mark_eV": -6.2, "upper_mark_eV": -2.2}, "P 3p": {"electrons_per_atom": 3.6, "centre_eV": -4.68, "lower_mark_eV": -6.4, "upper_mark_eV": -1.8}}, "states_at_the_fermi_level_per_eV_per_atom": 0.55, "mean_states_per_eV_per_atom_in_ranges_from_the_fermi_level": {"−1.5 to 0 eV": 0.4, "−0.3 to 0 eV": 0.47, "0 to 0.3 eV": 0.51, "0 to 1.5 eV": 0.54}, "shares_at_the_fermi_level_percent": {"Ru 4d": 37, "Y 4d": 34, "P 3p": 15, "C 2p": 6, "the rest": 8}, "states_at_the_fermi_level_per_eV_per_atom_of_its_element": {"Y 4d": 0.65, "Ru 4d": 0.7, "C 2p": 0.22, "P 3p": 0.29}}, "ground_state": {"method": "r²SCAN", "program": "our DFT code", "energy_above_hull_meV_per_atom": 97, "magnetic_order": "none"}, "notes_on_the_results": {"notes": ["Part of Y 4d lies far down, among the s bands, which pull its lower mark down to −9.5 eV, and can pull its centre too, which comes out at −3.26 eV, so neither is given as a value.", "Within 1.5 eV of the Fermi level the density of states, per eV and atom and averaged over about 0.1 eV, is highest (0.73) at +0.95 eV. Within 1.5 eV of the Fermi level it is lowest (0.25) at −0.40 eV."]}, "run_times": {"this_property": ["Our DFT code, r²SCAN single point with density of states (7 atoms, 11×11×11 k-mesh, 20×20×20 k-mesh for the density of states): 55 s on 16 vCPUs (AMD EPYC)."]}}